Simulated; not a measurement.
{"formula": "RbCu2VS4", "space_group": "Ama2", "property": "point defect", "of": {"defect": "interstitial S"}, "method": {"name": "r²SCAN supercell at one k-point, searched from several starting structures in PBEsol, corrected for its size, and set against HSE06's band edges", "program": "VASP 6.6.1, with our DFT code for the band edges and the permittivity, and pydefect 0.10.1 for the correction"}, "notes": ["Charges from +2 to −2 were calculated, in a supercell of 64 atoms whose images lie 12.1 Å apart. There, at one mean-value k-point, away from Γ, VASP relaxed 17 defect structures with PBEsol, and then, with r²SCAN, the best at each charge that the defect held. A relaxation stops, often at its first step in the second functional, once it is predicted to gain under 4 meV more in the first or 8 meV in the second, and that gain is counted. One that runs out of steps may have up to 50 meV left. The size correction (after Kumagai and Oba) uses a static permittivity of 7.5 to 8.7 by axis.", "The remaining notes are on the crystal's structure and ground state.", "r²SCAN puts Cu's and Ag's filled d levels too high, so such a compound's gap is typically 0.6 to 1.1 eV too narrow, and can close."], "caution": "Some of these results are doubtful; see the notes after them.", "values": {"host_band_gap_eV": 2.15, "stable_charges": [1, 0, -1], "transition_levels": [{"charges": "+1/0", "above_valence_band_eV": 0.04, "below_conduction_band_eV": 2.1}, {"charges": "0/-1", "above_valence_band_eV": 2.11, "below_conduction_band_eV": 0.04}], "formation_energy_with_fermi_level_at_valence_band_top_eV": {"+2": 1.17, "+1": 0.85, "0": 0.9, "-1": 3.0}, "formation_energy_with_fermi_level_in_mid_gap_eV": 0.9, "growth_for_these_energies": {"favours_the_defect": "most", "chemical_potentials_from_elements_at_0_K_eV": {"S": 0.0}, "in_equilibrium_with": ["elemental S"]}, "opposite_growth": {"chemical_potentials_from_elements_at_0_K_eV": {"S": -1.13}, "in_equilibrium_with": ["elemental Cu", "solid Rb₂CuVS₄ from the Materials Project", "solid V₃S₄ from the Materials Project"], "adds_to_formation_energy_eV": 1.13}, "unpaired_electrons": {"+1": 1, "0": 0, "-1": 1}}, "structure": {"cell": {"a": 7.404, "b": 18.397, "c": 5.391}, "sites": [["Rb", "4b", 0.25, 0.1826, 0], ["Cu", "4a", 0, 0, 0.2629], ["Cu", "4b", 0.25, 0.396, 0.2464], ["V", "4b", 0.25, 0.3934, 0.7468], ["S", "4b", 0.25, 0.2991, 0.5096], ["S", "4b", 0.25, 0.4927, 0.5137], ["S", "8c", 0.0095, 0.3942, 0.9814]], "relaxed_in": "r²SCAN", "starting_structure": "a measured one from the Crystallography Open Database"}, "ground_state": {"method": "r²SCAN", "program": "our DFT code", "energy_above_hull_meV_per_atom": 0, "magnetic_order": "none"}, "notes_on_the_results": {"notes": ["Aligned by the mean electrostatic potential, HSE06's valence-band top lies 0.53 eV below r²SCAN's, and its conduction-band bottom 0.34 eV above r²SCAN's, whose gap is 1.28 eV with the supercell's settings. Unless it is said below, a deep level stays put while those edges move, so its depth changes by that edge's shift.", "At a charge of −1, with one unpaired electron and 77% of the atoms' spin on one V, it has 1 S at 2.06 Å. At a charge of 0, it has 1 S at 2.06 Å and 1 V at 2.28 Å. At a charge of +1, with one unpaired electron and 32% of the atoms' spin on two S, it has 1 S at 2.02 Å.", "At a charge of +2 it or the atoms near it can rearrange, but the best such structure that was found misses being stable by 0.32 eV where it comes nearest: it has 2 S at 2.15 to 2.23 Å.", "With the Fermi level at the valence-band top, the formation energy is 6.18 eV at a charge of −2. By these runs that charge is never stable, and in a larger cell the defect may not keep it.", "The level (+1/0) lies inside r²SCAN's own valence band, and would leave the gap if it moved with that edge to HSE06's. The level (0/−1) lies inside r²SCAN's own conduction band, and would leave the gap if it moved with that edge to HSE06's. The level (+1/0) lies so near the valence-band top that the charge +1 may not be stable. The level (0/−1) lies so near the conduction-band bottom that the charge −1 may not be stable. Each charge's spin was chosen at a k-point that splits degenerate levels, and in PBEsol unless another came close there, so a higher one may be the true one. Only its likeliest places were calculated, so a lower one may have been missed. Only the nearest neighbours are listed, so longer bonds may be left out."], "on_the_method": {"known_error": "This sort of defect wasn't checked systematically, but donors' levels deeper than 0.1 eV were 0.4 eV from measured ones on average, and anion vacancies' 0.6 eV; formation energies were 0.5 eV off for Schottky and Frenkel pairs, nearly all in halides, and a like calculation of neutral oxygen vacancies was 0.8 eV off."}}, "run_times": {"this_property": ["Our DFT code, r²SCAN single point (16 atoms, 36 k-points): 36 s on 4 vCPUs (Intel Xeon Platinum 8259CL).", "Our DFT code, HSE06 single point with band energies (16 atoms, 48 k-points, bands at 1 k-point): 4.1 min on 16 vCPUs (AMD EPYC).", "Our DFT code, r²SCAN single point with band energies (16 atoms, 48 k-points, bands at 4 k-points): 18 s on 4 vCPUs (AMD EPYC).", "Our DFT code, r²SCAN DFPT Γ-point phonons, permittivity and Born charges with their ground state (16 atoms, 72 k-points, further k-points of its own for the field's response): 4.0 min on 4 vCPUs (AMD EPYC 9R45).", "pydefect, finite-size charge corrections, 16 runs: 2 to 3 s each on 4 vCPUs (AMD EPYC), summing to 39 s.", "Its runs, timed or not, include those on the perfect crystal, and any on an element, but not those behind its hull of competing phases."]}}